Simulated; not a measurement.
{"formula": "KB3H8", "space_group": "P2_1/m", "property": "band gap", "method": {"name": "HSE06, without phonons or spin–orbit coupling, but for the values that name the coupling", "program": "dft"}, "notes": ["HSE06's band edges were sought on its k-mesh, at points where the ground state's bands lie at or near their edges, and where its own levels pointed to a narrower gap. So a place that symmetry doesn't fix is usually taken from those bands, and is only rough.", "Coordinates of k are in the reciprocal axes of the conventional cell."], "structure": {"cell": {"a": 5.204, "b": 8.036, "c": 5.648, "beta": 93.39}, "sites": [["K", "2e", 0.2301, 0.25, 0.3969], ["B", "2e", 0.6265, 0.25, 0.948], ["B", "4f", 0.2097, 0.6383, 0.2683], ["H", "2e", 0.3948, 0.25, 0.9264], ["H", "2e", 0.7154, 0.25, 0.1496], ["H", "4f", -0.0051, 0.5845, 0.2305], ["H", "4f", 0.329, 0.5741, 0.1034], ["H", "4f", 0.3224, 0.5874, 0.4464]], "relaxed_in": "r²SCAN", "starting_structure": "a measured one from the Crystallography Open Database"}, "values": {"band_gap_eV": 7.36, "gap_type": "indirect", "valence_top_at": "zone-boundary point k = (0.5, 0, −0.5)", "conduction_bottom_at": "near k = (0.33, 0.42, −0.44)", "least_direct_gap_eV": 7.49, "least_direct_gap_at": "zone-boundary point k = (0.5, 0, −0.5)", "band_gap_with_spin_orbit_eV": 7.36}, "ground_state": {"method": "r²SCAN", "program": "dft", "energy_above_hull_meV_per_atom": 55, "band_gap_eV": 6.55, "magnetic_order": "none"}, "notes_on_the_results": {"notes": ["Spin–orbit coupling doesn't change the gap in r²SCAN on this structure, and so is taken not to change HSE06's."], "on_the_method": {"known_error": "In our tests on 19 crystals other than halides to which it gave over 6 eV, HSE06 missed the measured gap, mostly an edge of absorption, by 0.65 eV on average, and was usually too narrow."}}, "run_times": {"this_property": ["HSE06 single point with band energies (24 atoms, 24 k-points, bands at 10 k-points): 15 s on 16 vCPUs (AMD EPYC).", "r²SCAN+SOC single point with band energies (24 atoms, 36 k-points, with a search for the band edges over many further k-points): 9 s on 16 vCPUs (AMD EPYC).", "Together these used 6.4 vCPU-minutes.", "Of these, the runs added for a study of the band edges with spin–orbit coupling (methods run: r²SCAN+SOC) used 2.4 vCPU-minutes.", "A calculation may also rest on runs that weren't added for it."]}}